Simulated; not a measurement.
{"formula": "Ca14Zn4Al12O35", "space_group": "F23", "property": "relaxed structure and formation energy", "method": {"name": "r²SCAN", "program": "dft", "known_error": "On oxides and halides in our tests, it missed measured formation enthalpies by 0.07 eV per atom and volumes by 1% on average. Its competing phases and elements may have used any of our builds. Put on one zero, their energies agreed within 0.13 meV per atom in nine of ten, but about one magnetic run in fifty ended in another state."}, "notes": ["A learned potential took the relaxation's first steps, and DFT finished it. No distortion of lower symmetry was looked for, except any that an order of spins or orbitals brings, so the crystal may be unstable against one.", "The hull is built from a list of measured and predicted phases of these elements, in the same method. Most of those were relaxed by a learned potential and then loosely by DFT, which in a few left the potential's cell as it was.", "A label such as Ca1 counts that element's sites, in the structure's order.", "The formation energy is relative to fcc Ca, hcp Zn, fcc Al and O₂ molecules.", "Our list of phases has no other structure of this formula, so none was compared.", "The relaxed crystal is itself among the listed phases, one from the Materials Project.", "The gap of an oxide of Zn, Cd, In or tetravalent Sn in r²SCAN is often half the real one."], "caution": "Some of these results are doubtful; see the notes after them.", "values": {"formation_energy_eV_per_atom": -3.038, "energy_above_hull_meV_per_atom": 64, "cohesive_energy_eV_per_atom": 5.77, "band_gap_eV": 0.29, "gap_is_direct": false, "least_direct_gap_eV": 0.47, "density_g_per_cm3": 3.46, "volume_Å3_per_atom": 12.61, "magnetic_order": "none", "dimensions_of_bonding": 3, "is_polar": false, "nearest_neighbours_Å": {"Al–O": 1.76, "Zn–O": 2.0, "Ca–O": 2.27}, "neighbours": {"Ca1 and Ca2": "6 O at 2.29 to 2.40 Å", "Ca3": "7 O at 2.27 to 2.64 Å", "Zn": "4 O (1 at 2.00 and 3 at 2.08 Å) [ZnO₄ tetrahedron, angles 105 to 113°]", "Al1": "6 O at 1.93 Å [AlO₆ octahedron]", "Al2, Al3 and Al4": "4 O at 1.76 to 1.80 Å [AlO₄ tetrahedron, angles 102 to 116°]", "O1": "4 Zn at 2.00 Å", "O2": "2 Al at 1.76 and 1.79 Å (180° apart) and 3 Ca at 2.64 Å", "O3": "1 Al at 1.93 Å and 5 Ca (1 at 2.27, 2 at 2.39 and 2 at 2.40 Å)", "O4": "1 Al at 1.76 Å, 1 Zn at 2.08 Å and 2 Ca at 2.29 and 2.41 Å", "O5": "2 Al at 1.77 and 1.80 Å (118° apart) and 2 Ca at 2.33 and 2.55 Å"}, "shortest_distances_of_other_pairs_Å": {"Ca–Al": 2.91, "Al–Al": 3.06, "Zn–Al": 3.12, "Zn–Zn": 3.27, "Ca–Ca": 3.37, "Ca–Zn": 3.4}, "lowest_mixture_of_other_formulas": [{"formula": "Ca2Al2O5", "space_group": "Ima2", "share_of_atoms": 0.415, "formation_energy_eV_per_atom": -3.308, "structure_is_from": "the Materials Project"}, {"formula": "ZnAl2O4", "space_group": "Fd-3m", "share_of_atoms": 0.323, "formation_energy_eV_per_atom": -2.897, "structure_is_from": "the Materials Project"}, {"formula": "CaO", "space_group": "Fm-3m", "share_of_atoms": 0.246, "formation_energy_eV_per_atom": -3.219, "structure_is_from": "the Materials Project"}, {"formula": "Zn", "share_of_atoms": 0.015}], "energy_above_that_mixture_meV_per_atom": 64}, "structure": {"cell": {"a": 14.854}, "sites": [["Ca", "16e", 0.1139, 0.1139, 0.1139], ["Ca", "16e", 0.887, 0.887, 0.887], ["Ca", "24f", 0.2824, 0, 0], ["Zn", "16e", 0.3278, 0.3278, 0.3278], ["Al", "4a", 0, 0, 0], ["Al", "4b", 0.5, 0.5, 0.5], ["Al", "16e", 0.6382, 0.6382, 0.6382], ["Al", "24g", 0.5064, 0.25, 0.25], ["O", "4c", 0.25, 0.25, 0.25], ["O", "16e", 0.5684, 0.5684, 0.5684], ["O", "24f", 0.1298, 0, 0], ["O", "48h", 0.0562, 0.1492, 0.2527], ["O", "48h", 0.0768, 0.2395, 0.6516]], "relaxed_in": "r²SCAN", "before_relaxation": {"source": "a calculated one from the Materials Project", "space_group": "F23", "cell": {"a": 15.018}, "sites": [["Ca", "16e", 0.1137, 0.1137, 0.1137], ["Ca", "16e", 0.8865, 0.8865, 0.8865], ["Ca", "24f", 0.2812, 0, 0], ["Zn", "16e", 0.3277, 0.3277, 0.3277], ["Al", "4a", 0, 0, 0], ["Al", "4b", 0.5, 0.5, 0.5], ["Al", "16e", 0.6378, 0.6378, 0.6378], ["Al", "24g", 0.5059, 0.25, 0.25], ["O", "4c", 0.25, 0.25, 0.25], ["O", "16e", 0.5683, 0.5683, 0.5683], ["O", "24f", 0.1296, 0, 0], ["O", "48h", 0.0555, 0.1487, 0.2521], ["O", "48h", 0.0767, 0.2393, 0.6517]]}}, "notes_on_the_results": {"notes": ["With a gap as narrow as this crystal's, r²SCAN can put the wrong valley lowest, as it does in Ge.", "Through its 6 O, Ca1 shares a face with 1 Al, edges with 6 Ca, and corners with 3 Ca (Ca–O–Ca 169°), 3 Zn and 3 Al. Through its 6 O, Ca2 shares a face with 1 Al, edges with 6 Ca, and corners with 3 Ca (Ca–O–Ca 168°) and 6 Al. Through its 7 O, Ca3 shares edges with 4 Ca and 3 Al, and corners with 4 Ca, 2 Zn and 5 Al. Through its 4 O, Zn shares corners with 6 Ca, 3 Zn (Zn–O–Zn 109°) and 3 Al. Through its 4 to 6 O, each Al shares faces with 0 to 8 Ca, edges with 0 to 6 Ca, and corners with 0 to 8 Ca, 0 to 2 Zn and 0 to 4 Al (Al–O–Al 118 to 180°).", "No moments survive from a start with parallel spins.", "The band gap is indirect, from W to L. At their nearest, the two edges' k-points lie 0.30 Å⁻¹ apart. The least direct gap lies at L."]}, "run_times": {"relaxation_and_ground_state": ["The learned potential PET-MAD, first guess at the structure, which DFT may not use (65 atoms): 27 s on 4 vCPUs (Intel Xeon).", "r²SCAN single point (65 atoms, 16 k-points, spin-polarised): 14 s on 16 vCPUs (AMD EPYC).", "r²SCAN single point (65 atoms, 4×4×4 k-mesh): 44 s on 4 vCPUs (AMD EPYC 9R45).", "r²SCAN relaxation (65 atoms, 3×3×3 k-mesh, 6 steps): 38 s on 4 vCPUs (AMD EPYC 9R45).", "r²SCAN single point with band energies (65 atoms, 3×3×3 k-mesh, bands at 21 k-points): 24 s on 16 vCPUs (AMD EPYC).", "r²SCAN single point with band energies, 2 runs (65 atoms, 3×3×3 k-mesh): 1.9 min (bands at 40 k-points) and 2.0 min (bands at 15 k-points) on 4 vCPUs.", "Together these used 33 vCPU-minutes."]}}